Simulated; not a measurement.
{"material": "amorphous Zn₄₀In₃₄Sn₂₆ oxide", "family": "amorphous oxide semiconductors", "design": {"base": "In", "second": "Sn", "second_percent": 26, "third": "Zn", "third_percent": 40, "fourth": null, "fourth_percent": 0}, "nominal_atomic_percent": {"In": 13.99, "O": 58.85, "Sn": 10.7, "Zn": 16.46}, "method": "The learned potential PET-MAD-S 1.6 cooled 6 melts of about 100 atoms (starting temperature 3300 to 4000 K) at 73 to 88 K/ps, with its pressure corrected to DFT's, to 45% of their starting temperature, and then to 300 K in a few ps. r²SCAN+rVV10 then relaxed each glass's atoms and volume at 0 K. Springs kept the hot anions from pairing. So fast a quench leaves more disorder than a real glass has, and the composition may really crystallise or unmix. VASP then calculated the cells in r²SCAN+rVV10 at one k-point, without spin. A cell counts as relaxed if no force is over 0.15 eV/Å. A learned potential proposes how the ions follow a strain or a field, and directions in which it slides are pinned. That can leave one cell's modulus a fifth too high. The moduli are Voigt's averages, an upper bound. Neighbours are counted within 1.32 times the cation's usual distance to its three nearest anions, and their means are over the cations. The mean bond length averages each kind of bond's median. The formation energy is from the elements' crystals and molecules, whose runs had their own cutoff and k-meshes, with no correction. The electrons' responses are plain r²SCAN's. ε∞ is from our DFT code, by perturbation theory on a 3×3×3 mesh, with the cells as VASP had relaxed them. The ions' part of κ is VASP's, with Born charges from a finite field at one k-point. The spectrum is VASP's, of independent electrons on a 3×3×3 mesh, with the empty bands raised by HSE06's shift. Tauc's line is fitted where α is 30,000 to 200,000 per cm, and no gap is given where it ends well below the cells' lowest transitions. The index is at 633 nm, from our DFT code's ε∞, with that spectrum's dispersion.", "check_against_measurements": {"summary": "Against measurements on dense films and bulk glasses of oxides and oxynitrides, this method's mean error, and its root-mean-square error in a change, were: density 1% low and 5% (45 cases); Young's modulus 18% low and 21% (29 cases); index 1% high and 3% (34 cases); dielectric constant κ 3% low and 37% (76 cases); Tauc gap 13% low and 23% (31 cases, and 1 with no value). Over amorphous materials of all sorts, they were 1% high and 2% for 50 bond lengths, and 1% high and 13% for 53 coordination numbers. No formation energy or thermal conductivity was compared. Those cases had ε∞ from VASP's finite field at one k-point, so the index and κ with our DFT code's ε∞ haven't been compared with measurements.", "properties": {"density": {"bar": "met", "least_change_taken_as_resolved": "12%"}, "Young's modulus": {"bar": "missed, with an error in a change of 21% (23% among films), against a bar of 11% and 64% for predicting no change", "least_change_taken_as_resolved": "26%"}, "refractive index": {"bar": "missed, with an error in a change of 4.1% among films, against a bar of 3.5% and 19% for predicting no change", "least_change_taken_as_resolved": "7%"}, "dielectric constant κ": {"bar": "missed, with an error in a change of 37% (45% among films), against a bar of 15% and 90% for predicting no change", "least_change_taken_as_resolved": "57%"}, "mean bond length": {"bar": "missed, with an error in a change of 2.7% among films, against a bar of 2% and 22% for predicting no change", "least_change_taken_as_resolved": "4%"}, "mean coordination number": {"bar": "missed, with an error in a change of 13% (15% among films), against a bar of 10% and 69% for predicting no change", "least_change_taken_as_resolved": "17%"}}}, "density_g_per_cm3": {"mean": 6.441, "standard_error": 0.032, "cells": 6}, "youngs_modulus_gpa": {"mean": 115.253, "standard_error": 3.467, "cells": 6}, "refractive_index": {"mean": 2.16, "standard_error": 0.002, "cells": 4}, "static_dielectric_constant": {"mean": 15.51, "standard_error": 0.756, "cells": 4}, "mean_coordination": {"mean": 5.258, "standard_error": 0.045, "cells": 6}, "mean_bond_length_angstrom": {"mean": 2.084, "standard_error": 0.002, "cells": 6}, "formation_energy_ev_per_atom": {"mean": -1.709, "standard_error": 0.007, "cells": 6}, "reuss_lower_bound_on_youngs_modulus_gpa": 103.153, "neighbours": {"In": {"O": {"number": 5.845, "median_distance_angstrom": 2.171}}, "O": {"In": {"number": 1.383, "median_distance_angstrom": 2.171}, "Sn": {"number": 1.051, "median_distance_angstrom": 2.066}, "Zn": {"number": 1.239, "median_distance_angstrom": 2.002}}, "Sn": {"O": {"number": 5.738, "median_distance_angstrom": 2.066}}, "Zn": {"O": {"number": 4.444, "median_distance_angstrom": 2.002}}}, "notes_on_the_results": {"remarks": ["HSE06's highest filled and lowest empty levels at Γ, which may be a defect's, lie 2.02, 2.35, 1.63, 2.20 eV apart in the cells. It puts the six levels on each side of the gap 1.17 eV further apart, on average, than r²SCAN does.", "No Tauc gap is given, since the fitted line ends below the cells' lowest transitions.", "The cells' own indices are 2.162, 2.160, 2.154, 2.165, and those cells' mean density is 6.460 g/cm³."]}, "run_times": ["r²SCAN response to a field in our DFT code, 4 runs (97 to 102 atoms): 26 to 31 s each on one H100."]}